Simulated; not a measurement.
{"formula": "NaAlGe", "space_group": "P4/nmm", "property": "relaxed structure and ground state", "method": {"name": "r²SCAN", "program": "dft", "in_general": "The crystal is relaxed with density functional theory in a plane-wave PAW code, using r²SCAN, a meta-GGA functional, with spin. DFT starts from a learned potential's guess (PET-MAD or PET-OMat) where that lies near the starting structure, and from the starting structure too where the guess goes far. A few collinear magnetic orders are tried wherever a moment survives, and the relaxation keeps the starting symmetry unless such an order lowers it. All this is at 0 K, for perfectly ordered crystals, without zero-point energy, spin–orbit coupling, a Hubbard U or long-range dispersion forces."}, "values": {"volume_Å3_per_atom": 21.06, "density_g_per_cm3": 3.22, "formation_energy_eV_per_atom": -0.261, "cohesive_energy_eV_per_atom": 3.11, "band_gap_eV": 0.0, "magnetic_order": "none"}, "structure": {"origin_choice": 2, "cell": {"a": 4.144, "c": 7.357}, "sites": [["Na", "2c", 0.25, 0.25, 0.3614], ["Al", "2a", 0.75, 0.25, 0], ["Ge", "2c", 0.25, 0.25, 0.7863]], "relaxed_in": "r²SCAN", "starting_structure": "a measured one from the Crystallography Open Database", "before_relaxation": {"space_group": "P4/nmm", "origin_choice": 2, "cell": {"a": 4.164, "c": 7.427}, "sites": [["Na", "2c", 0.25, 0.25, 0.382], ["Al", "2a", 0.75, 0.25, 0], ["Ge", "2c", 0.25, 0.25, 0.783]]}}, "measured": ["Measured at an unlisted temperature: a = 4.164 Å and c = 7.427 Å (Zeitschrift für Naturforschung B 34, 352, 1979; COD 7221266). The relaxed volume is 1.9% smaller. In the measured cell, the relaxed fractional coordinates put every atom within 0.16 Å of its measured place. One Na atom's 4 nearest Al in the measured crystal lie at a mean of 3.52 Å, and in the relaxed one the same atoms lie at a mean of 3.37 Å. One Na atom's 4 nearest Na in the measured crystal lie at a mean of 3.43 Å, and in the relaxed one the same atoms lie at a mean of 3.57 Å. Either the calculation or the measurement may be at fault, since published coordinates are often much less sure than the cell."], "notes_on_the_results": {"notes": ["Relaxed NaAlGe: space group P4/nmm, 6 atoms in the primitive cell, 21.06 Å³ per atom, 3.22 g/cm³", "Neighbours: Na has 5 Ge at 3.13 Å, 4 Al at 3.37 Å and 4 Na at 3.57 Å. Al has 4 Ge at 2.60 Å, 4 Al at 2.93 Å and 4 Na at 3.37 Å. Ge has 4 Al at 2.60 Å and 5 Na at 3.13 Å.", "DFT ends in this structure both from the starting structure and from a learned potential's guess.", "Formation energy: −0.261 eV per atom, from bcc Na (space group Im-3m), fcc Al (space group Fm-3m) and Ge (space group Fd-3m).", "Magnetism: no moments survive from a start with parallel spins.", "Band gap (r²SCAN): none, as the valence and conduction bands overlap, by at least 0.17 eV. The density of states at the Fermi level, averaged over about 0.1 eV, is 0.10 per eV per atom."]}, "run_times": {"this_calculation": ["r²SCAN single point, 5 runs (6 atoms): from 6 s (294 k-points, light settings) to 9 s (294 k-points, spin-polarised, light settings) on 4 vCPUs (AMD EPYC), summing to 40 s.", "r²SCAN relaxation, 2 runs (6 atoms): 10 s (128 k-points, 4 steps) and 14 s (294 k-points, 6 steps) on 4 vCPUs (Intel Xeon).", "r²SCAN single point with band energies, 3 runs (6 atoms, 384 k-points): from 8 s (bands at 160 k-points) to 8 s (bands at 27 k-points) on 4 vCPUs (AMD EPYC), summing to 24 s.", "r²SCAN single point with band energies (6 atoms, 384 k-points, bands at 538 k-points): 7 s on 16 vCPUs (AMD EPYC).", "Together these used 7.7 vCPU-minutes."]}}